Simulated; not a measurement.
{"formula": "Ca3V2Si4O14", "space_group": "C2/c", "property": "refractive index and optical absorption", "method": {"name": "r²SCAN+U by independent particles, moved to HSE06's gap, without excitons, local fields, phonons or spin–orbit coupling", "program": "dft", "known_error": "We have no test on magnets, and in our tests on 54 other crystals with direct gaps over 1.2 eV, it missed the refractive index measured below the gap by 3% on average."}, "notes": ["In a magnet one shift for all transitions is crude, and those within an ion's own shell, which colour many such crystals, are missing.", "The onsets share the error of HSE06's gap. In our tests on seven magnetic oxides of Ti or V, HSE06's gap was 0.9 to 2.2 eV wider than the measured one.", "Coordinates of k are in the reciprocal axes of the conventional cell.", "The remaining notes are on the crystal's structure and ground state.", "In our tests on oxides, the gap in r²SCAN with a U missed measured ones by 0.5 eV on average, and was about as often too wide as too narrow.", "r²SCAN+U can choose the wrong magnetic order, or give one to a crystal that really has none."], "caution": "Some of these results are doubtful; see the notes after them.", "values": {"refractive_index_at_long_wavelengths": 1.74, "electronic_permittivity": 3.03, "refractive_index_at_589_nm": 1.76, "refractive_index_at_589_nm_by_polarisation": {"at 22° from a": 1.74, "along b": 1.75, "at 12° from c": 1.8}, "birefringence_at_long_wavelengths": 0.056, "birefringence_at_589_nm": 0.064, "abbe_number": 48, "onset_of_direct_absorption_at_1_per_μm_eV": 4.69, "onset_above_band_gap_eV": 1.54, "onset_of_direct_absorption_at_10_per_μm_eV": 5.3, "direct_absorption_at_589_nm_per_μm": 0, "efficiency_of_an_ideal_solar_cell_0.5_μm_thick_by_direct_absorption_percent": 0.7}, "structure": {"cell": {"a": 17.017, "b": 7.638, "c": 10.045, "beta": 124.01}, "sites": [["Ca", "4e", 0, 0.3463, 0.25], ["Ca", "8f", 0.2016, 0.0323, 0.4641], ["V", "4a", 0, 0, 0], ["V", "4e", 0, 0.8009, 0.25], ["Si", "8f", 0.1265, 0.3398, 0.6476], ["Si", "8f", 0.1746, 0.2915, 0.1516], ["O", "8f", 0.0547, 0.4056, 0.6913], ["O", "8f", 0.0724, 0.0291, 0.7266], ["O", "8f", 0.0846, 0.2014, 0.5003], ["O", "8f", 0.098, 0.1695, 0.0047], ["O", "8f", 0.1652, 0.4958, 0.0889], ["O", "8f", 0.1815, 0.2888, 0.3168], ["O", "8f", 0.2235, 0.2734, 0.8192]], "relaxed_in": "r²SCAN+U (U = 1 eV on V)", "starting_structure": "a calculated one from the Materials Project"}, "ground_state": {"method": "r²SCAN+U", "program": "dft", "energy_above_hull_meV_per_atom": 44, "magnetic_order": "ferrimagnetic"}, "notes_on_the_results": {"notes": ["Every transition is moved up by 1.57 eV, which makes the least direct gap 3.17 eV, as in HSE06. The band gap in HSE06 is 3.15 eV, and without phonons nothing is absorbed between the two.", "The transition across r²SCAN+U's least direct gap, at the zone-boundary point k = (0.5, 0.5, 0), is forbidden or nearly so: its Kane energy 2|p|²/m is under 0.01 eV. No transition at that point up to 3.0 eV higher has a mean Kane energy of 1 eV.", "Direct absorption that is under 1 per μm, but can still matter in a thick piece, begins at the least direct gap of 3.17 eV.", "Some polarisation reaches 1 per μm at 3.20 eV, but from 3.33 to 4.66 eV none does, and only at 5.44 eV do they all. The first polarisation lies along c and the last at 20° from a, 78° apart. In between, the strongest absorption falls back to 0.00 per μm, at 4.12 eV.", "Up to 10 eV, the mean ε₂, smoothed by 0.1 eV, has peaks of 0.83 at 5.6 eV, 1.0 at 6.9 eV and 2.3 at 8.5 eV.", "Sunlight (AM1.5G) offers 1.2 mA/cm² above the band gap of 3.15 eV, of which a film 500 nm thick on a mirror, with no reflection at its front, absorbs 0.3. With only the radiative loss of a perfect absorber with that gap, a film's efficiency would be 0.7%.", "A weaker band lies below the main absorption, and the onset at 1 per μm may be either's.", "The remaining notes are on the crystal's structure and ground state.", "Its opposed V moments are equal, as in an antiferromagnet, and it counts as ferrimagnetic only because no symmetry relates their sites.", "Against the structure on which the magnetic orders were first compared, the lowest one's relaxation shifts atoms by up to 0.05 Å."]}, "run_times": {"this_property": ["HSE06 single point with band energies (46 atoms, 16 k-points, bands at 4 k-points, spin-polarised): 2.7 min on 32 vCPUs (AMD EPYC).", "r²SCAN+U single point with independent-particle optics (46 atoms, 128 k-points, 329 bands, k·p interpolation between the k-points, spin-polarised): 4.1 min on 16 vCPUs (AMD EPYC).", "r²SCAN+U single point with independent-particle optics (46 atoms, 128 k-points, 1 k-point for the optics, 112 empty bands, spin-polarised): 3.2 min on 16 vCPUs (AMD EPYC).", "Together these used 3.4 vCPU-hours."]}}